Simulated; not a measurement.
{"formula": "C6H4N2Se", "space_group": "P2_1/c", "property": "orbital make-up of the electronic states", "method": {"name": "r²SCAN+rVV10, with Löwdin's projections of the states", "program": "our DFT code", "known_error": "In our tests on 61 crystals, our DFT code and VASP agreed within 0.05 eV on a centre and 1 point on a share nine times in ten, but another choice of orbitals often changes a share by 10 to 60% of itself, and typically moves a centre by 0.1 eV, or by 0.3 for an early metal's d and 0.7 for a metal's p."}, "notes": ["Our DFT code projects the states on free atoms' orbitals, made orthogonal by Löwdin's method, and our own script averages over energy, so counts and shares are approximate.", "A shell's centre is the mean energy of the middle 80% of its filled states, over all its element's atoms, and its marks are the means around their 10% and 90% points. Its count includes its share of the bonds, so a formally empty shell has one too.", "Energies are from the valence-band top, and states are counted down to −12 eV. A shell may have gaps between its marks, so its centre is a mean and needn't be a level. Weight in a distant band can pull a mark far out, and the centre too.", "The shares of the highest filled and the lowest empty state are means over any states that are degenerate with them. Those within 0.3 eV can differ, since a flatter band nearby can outweigh that state.", "The rest of the states lies in shells that aren't named, such as most elements' outer s, or in no orbital, as between the atoms.", "These states are calculated without spin–orbit coupling, which would split Se 4p.", "The remaining notes are on the crystal's structure and ground state.", "In a crystal of molecules, the gap in r²SCAN+rVV10 was typically 35 to 45% narrower than by G₀W₀ in our tests."], "caution": "Some of these results are doubtful; see the notes after them.", "structure": {"cell": {"a": 7.615, "b": 7.696, "c": 10.932, "beta": 108.26}, "sites": [["C", "4e", 0.0348, 0.1489, 0.2255], ["C", "4e", 0.0885, 0.2031, 0.1213], ["C", "4e", 0.1495, 0.6111, 0.2922], ["C", "4e", 0.2088, 0.6824, 0.5147], ["C", "4e", 0.2737, 0.6299, 0.4152], ["C", "4e", 0.3924, 0.0271, 0.3382], ["H", "4e", 0.1966, 0.5669, 0.2137], ["H", "4e", 0.2319, 0.2362, 0.134], ["H", "4e", 0.3026, 0.6967, 0.612], ["H", "4e", 0.4194, 0.6044, 0.4327], ["N", "4e", 0.0306, 0.718, 0.4969], ["N", "4e", 0.4874, 0.0385, 0.6889], ["Se", "4e", 0.2116, 0.1291, 0.3952]], "relaxed_in": "r²SCAN+rVV10", "starting_structure": "a measured one from the Crystallography Open Database"}, "values": {"filled_shells": {"C 2p": {"electrons_per_atom": 2.7, "centre_eV": -4.7, "lower_mark_eV": -9.4, "upper_mark_eV": -1.3}, "H 1s": {"electrons_per_atom": 0.7, "centre_eV": -5.9, "lower_mark_eV": -10.0, "upper_mark_eV": -2.9}, "N 2p": {"electrons_per_atom": 3.5, "centre_eV": -3.27, "lower_mark_eV": -7.2, "upper_mark_eV": -0.8}, "Se 4p": {"electrons_per_atom": 3.7, "centre_eV": -2.79, "lower_mark_eV": -7.1, "upper_mark_eV": -0.1}}, "shares_within_0.3_eV_of_the_valence_band_top_percent": {"Se 4p": 58, "C 2p": 25, "N 2p": 15, "the rest": 2}, "shares_within_0.3_eV_of_the_conduction_band_bottom_percent": {"C 2p": 65, "N 2p": 26, "Se 4p": 2, "the rest": 7}, "shares_of_the_highest_filled_state_percent": {"Se 4p": 53, "C 2p": 36, "N 2p": 10, "the rest": 1}, "shares_of_the_lowest_empty_state_percent": {"C 2p": 62, "N 2p": 29, "Se 4p": 2, "the rest": 7}}, "ground_state": {"method": "r²SCAN+rVV10", "program": "our DFT code", "energy_above_hull_meV_per_atom": 346, "magnetic_order": "none"}, "notes_on_the_results": {"notes": ["What a shell has below the lowest energy that is counted, as in the 2s bands of N, O and F, is left out, so its count can be short. That limit may run through a band here, so the marks and centres of H 1s may depend on it.", "The remaining notes are on the crystal's structure and ground state.", "Its volume ends 7% smaller than in the measured structure from which it began. The calculation leaves out thermal and zero-point expansion."]}, "run_times": {"this_property": ["Our DFT code, r²SCAN+rVV10 single point with density of states (52 atoms, 48 k-points, 384-point k-mesh for the density of states): 2.7 min on 16 vCPUs (Intel Xeon)."]}}